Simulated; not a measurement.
{"material": "I4₁/amd Sn(100) on Fm-3m LaBi(100)", "family": "joints between two conductors", "design": {"substrate": "LaBi", "film": "Sn", "fit": 1}, "method": "One abrupt interface between two stoichiometric slabs in vacuum, at 0 K, with the film strained to the substrate. Indices are on the axes of each space group's standard setting. Each crystal was relaxed beforehand in r²SCAN+rVV10 in VASP. The learned potential PET-MAD ranked its faces and endings, and with D3 chose the arrangement, and but for magnetic metals and some other magnets set the film's thinning and inner displacements and each slab's far face, which DFT holds as they are. r²SCAN+rVV10 in our DFT code (PAW, 480 eV, dipole correction) relaxed up to 6 Å on each side of the interface, and the same atoms of each slab alone, for up to three pairs of endings. The values are those of the pair with the highest work of separation less the cost of its two cuts, which is the potential's less what the bare slabs gain in DFT.", "check_against_measurements": {"summary": "The works were compared with published values for 30 pairs. The 6 pairs of solid elements, whose values rest on estimated surface energies, were 0.27 J/m² off (root mean square), but the 24 of a metal on a carbide, nitride or boride, mostly measured as liquid drops and then raised by 28% (the median by which the solid metals' calculated surface energies exceed their liquids' measured surface tensions), were 1.3 J/m² too high on average, and their differences hardly beat predicting none (1.15 against 1.26 J/m²). The work functions of 41 faces, nearly all of elements, were 0.31 eV off, and 0.11 eV too low on average. Works between other compounds, and the distance, are unchecked. About a fifth of the library was added after this comparison: most of its magnets, ordered alloys and semimetals, every crystal of over 24 atoms, and those with Pr, Nd or a noble gas.", "properties": {"work of separation": {"bar": "missed, with an error in a change of 1.18 J/m², against a bar of 0.45 and 1.44 for predicting no change", "least_change_taken_as_resolved": "1.45 J/m²"}, "contact potential": {"bar": "missed, with an error in a change of 0.41 eV, against a bar of 0.30 and 0.82 for predicting no change", "least_change_taken_as_resolved": "0.45 eV"}}}, "warnings": ["Nothing tests how far the two crystals would react in time, or whether this interface could be grown. Other faces, endings or oxygen contents can give very different values."], "caution": "Some of these results are doubtful; see the notes after them.", "substrate": {"formula": "LaBi", "space_group": "Fm-3m", "lattice_lengths_A": [6.63, 6.63, 6.63], "face": "(100)", "cells_in_the_ending": 1, "outer_planes_before_relaxing": "LaBi, LaBi at 3.3 Å", "on_the_relaxed_bare_face": "each element's outermost atom lies at a depth of 0.0 Å for Bi and 0.2 Å for La", "bare_work_function_eV": 3.84}, "film": {"formula": "Sn", "space_group": "I4_1/amd", "lattice_lengths_A": [5.836, 5.836, 3.185], "face": "(100)", "cells_in_the_ending": 1, "outer_planes_before_relaxing": "Sn₂, Sn₂ at 2.9 Å", "note": "The lattice lengths are the unstrained crystal's, and the bare levels the strained film's.", "bare_work_function_eV": 4.15}, "fit": "6 cells of Sn(100) on 5 of LaBi(100), with [01-1] along [001], in 109.9 Å² and 88 atoms; the film is strained by +1.8% and −3.2% in the plane and +1.1% along its normal", "values": {"work_of_separation_J_per_m2": 0.91, "shortest_distance_across_A": 3.1, "contact_potential_eV": 0.32}, "standard_errors": {}, "definitions": {"work_of_separation_J_per_m2": "The energy to part the interface into two relaxed slabs, with the film still strained.", "shortest_distance_across_A": "The shortest distance between an atom of the substrate and one of the film.", "contact_potential_eV": "The film's work function less the substrate's, on the bare faces that join."}, "search": ["the learned potential PET-MAD, with D3's dispersion, relaxed 32 placings, and has a work of separation of 1.04 J/m² for this one", "LaBi ends, before relaxing and in one cell of its face, in LaBi, LaBi at 3.3 Å", "Sn ends, before relaxing and in one cell of its face, in Sn₂, Sn₂ at 2.9 Å"], "other_endings": [], "bonding": "shortest distance across 3.10 Å (Sn–Bi, the film's atom first); contacts within 1.17 times their covalent radii and 0.7 Å of both atoms' shortest: Sn–Bi 3.6 per nm² at 3.10–3.28 Å, Sn–La 13.6 per nm² at 3.31–3.90 Å", "structure": {"cell_A": [[4.688, 4.688, 0.0], [-14.065, 9.376, 0.0], [0.0, 0.0, 35.84]], "symbols": "La Bi La Bi La Bi La Bi La Bi La Bi La Bi La Bi La Bi La Bi La Bi La Bi La Bi La Bi La Bi La Bi La Bi La Bi La Bi La Bi Sn Sn Sn Sn Sn Sn Sn Sn Sn Sn Sn Sn Sn Sn Sn Sn Sn Sn Sn Sn Sn Sn Sn Sn Sn Sn Sn Sn Sn Sn Sn Sn Sn Sn Sn Sn Sn Sn Sn Sn Sn Sn Sn Sn Sn Sn Sn Sn", "substrate_atoms": 40, "positions_from_the_learned_potential_A": [[-7.04, 11.74, 7.14], [-4.69, 9.39, 7.0], [-9.38, 9.39, 10.29], [-7.04, 11.73, 10.35], [-7.04, 11.72, 13.61], [-9.39, 9.37, 13.67], [-9.4, 9.42, 17.05], [-7.03, 11.69, 16.88], [-2.35, 7.05, 7.14], [-0.0, 4.7, 7.0], [-4.69, 4.7, 10.29], [-2.35, 7.04, 10.35], [-2.34, 7.04, 13.6], [-4.68, 4.69, 13.65], [-4.59, 4.79, 17.0], [-2.27, 7.09, 16.84], [-7.04, 7.05, 7.14], [-4.69, 4.7, 7.0], [-4.69, 9.39, 10.29], [-7.04, 7.04, 10.35], [-7.02, 7.04, 13.59], [-4.69, 9.38, 13.65], [-4.77, 9.28, 16.99], [-7.09, 6.98, 16.84], [2.34, 2.36, 7.14], [-9.38, 9.39, 7.0], [-0.0, 0.01, 10.29], [2.34, 2.35, 10.35], [-11.71, 11.73, 13.6], [0.0, 0.01, 13.7], [-14.05, 9.38, 17.15], [-11.71, 11.72, 16.85], [-2.35, 2.36, 7.14], [-0.0, 0.02, 7.0], [-0.0, 4.7, 10.29], [-2.35, 2.35, 10.35], [-2.33, 2.37, 13.61], [0.02, 4.7, 13.67], [0.04, 4.64, 17.03], [-2.35, 2.37, 16.88], [0.77, 2.86, 28.84], [3.16, 4.89, 28.84], [3.1, 5.26, 25.87], [0.82, 2.49, 25.87], [0.75, 2.88, 22.89], [3.16, 4.84, 22.9], [2.97, 5.21, 19.96], [0.81, 2.47, 19.84], [-0.01, 5.98, 28.84], [-2.31, 3.33, 28.84], [-2.37, 3.69, 25.87], [0.04, 5.62, 25.87], [-0.04, 6.03, 22.93], [-2.32, 3.3, 22.91], [-2.38, 3.67, 19.79], [0.0, 5.69, 20.08], [-6.26, 7.55, 28.84], [-3.88, 9.58, 28.84], [-3.93, 9.94, 25.87], [-6.22, 7.18, 25.87], [-6.28, 7.56, 22.94], [-3.88, 9.5, 22.91], [-3.89, 9.94, 20.07], [-6.18, 7.17, 19.76], [-5.48, 4.42, 28.84], [-3.1, 6.46, 28.84], [-3.15, 6.82, 25.87], [-5.43, 4.05, 25.87], [-5.48, 4.49, 22.91], [-3.09, 6.43, 22.93], [-3.17, 6.81, 19.76], [-5.49, 4.04, 20.06], [-7.05, 10.67, 28.84], [-9.35, 8.02, 28.84], [-9.4, 8.38, 25.87], [-7.0, 10.3, 25.87], [-7.04, 10.7, 22.91], [-9.33, 7.98, 22.93], [-9.36, 8.27, 20.07], [-7.0, 10.32, 19.79], [-12.51, 9.11, 28.84], [-10.13, 11.15, 28.84], [-10.19, 11.51, 25.87], [-12.47, 8.74, 25.87], [-12.53, 9.16, 22.9], [-10.1, 11.12, 22.89], [-10.15, 11.55, 19.84], [-12.32, 8.8, 19.96]], "relaxed_positions_A": [[-7.04, 11.74, 7.14], [-4.69, 9.39, 7.0], [-9.38, 9.39, 10.29], [-7.04, 11.73, 10.35], [-7.05, 11.72, 13.62], [-9.39, 9.37, 13.64], [-9.42, 9.41, 16.99], [-7.03, 11.69, 16.89], [-2.35, 7.05, 7.14], [-0.0, 4.7, 7.0], [-4.69, 4.7, 10.29], [-2.35, 7.04, 10.35], [-2.34, 7.04, 13.61], [-4.68, 4.7, 13.62], [-4.59, 4.78, 16.94], [-2.25, 7.1, 16.86], [-7.04, 7.05, 7.14], [-4.69, 4.7, 7.0], [-4.69, 9.39, 10.29], [-7.04, 7.04, 10.35], [-7.03, 7.04, 13.61], [-4.69, 9.38, 13.62], [-4.77, 9.31, 16.93], [-7.1, 6.98, 16.86], [2.34, 2.36, 7.14], [-9.38, 9.39, 7.0], [-0.0, 0.01, 10.29], [2.34, 2.35, 10.35], [-11.72, 11.73, 13.61], [0.0, 0.01, 13.66], [-14.06, 9.38, 17.08], [-11.71, 11.72, 16.85], [-2.35, 2.36, 7.14], [-0.0, 0.02, 7.0], [-0.0, 4.7, 10.29], [-2.35, 2.35, 10.35], [-2.32, 2.36, 13.62], [0.02, 4.71, 13.63], [0.06, 4.66, 16.98], [-2.33, 2.38, 16.89], [0.77, 2.85, 28.91], [3.15, 4.89, 28.91], [3.1, 5.25, 25.94], [0.81, 2.49, 25.95], [0.72, 2.91, 22.92], [3.17, 4.8, 22.91], [2.98, 5.22, 19.97], [0.82, 2.46, 19.89], [-0.01, 5.98, 28.91], [-2.32, 3.33, 28.91], [-2.37, 3.69, 25.94], [0.03, 5.61, 25.95], [-0.03, 6.05, 22.98], [-2.31, 3.29, 22.96], [-2.37, 3.66, 19.86], [0.01, 5.7, 20.12], [-6.27, 7.54, 28.91], [-3.88, 9.58, 28.91], [-3.94, 9.94, 25.94], [-6.22, 7.17, 25.95], [-6.27, 7.6, 22.98], [-3.87, 9.48, 22.95], [-3.88, 9.93, 20.1], [-6.19, 7.2, 19.82], [-5.48, 4.42, 28.91], [-3.1, 6.45, 28.91], [-3.16, 6.81, 25.94], [-5.44, 4.05, 25.95], [-5.5, 4.51, 22.94], [-3.09, 6.38, 22.97], [-3.16, 6.78, 19.83], [-5.5, 4.04, 20.08], [-7.05, 10.67, 28.91], [-9.35, 8.02, 28.91], [-9.41, 8.38, 25.94], [-7.0, 10.3, 25.95], [-7.05, 10.7, 22.96], [-9.33, 7.94, 22.98], [-9.36, 8.26, 20.1], [-7.01, 10.35, 19.87], [-12.52, 9.1, 28.91], [-10.13, 11.14, 28.91], [-10.19, 11.5, 25.94], [-12.47, 8.74, 25.95], [-12.53, 9.2, 22.91], [-10.08, 11.08, 22.92], [-10.17, 11.55, 19.89], [-12.33, 8.78, 19.96]], "largest_force_eV_per_A": 0.022}, "notes_on_the_results": {"warnings": ["LaBi has few states at its Fermi level, which its faces, strain or doping can therefore move, and it's calculated without spin–orbit coupling.", "In the joined cell, through much of the slab of Sn, some distances between neighbours have changed by about 0.3 Å beyond any strain, so it may no longer have the structure that is named."]}, "run_times": ["structure search with the learned potential PET-MAD and D3 (88 atoms): 117 s on 16 vCPUs (AMD EPYC).", "r²SCAN+rVV10 relaxation of a slab in our DFT code, 3 runs (40 to 88 atoms): 57 to 298 s each on 16 vCPUs (AMD EPYC, Intel Xeon).", "r²SCAN+rVV10 single point of a slab in our DFT code (88 atoms): 243 s on 60 vCPUs (AMD EPYC).", "r²SCAN+rVV10 single point of a slab in our DFT code, 2 runs (40 to 48 atoms): 98 to 114 s each on 16 vCPUs (AMD EPYC)."]}